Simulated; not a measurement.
{"material": "Nb(110) on ZrO₂(110) (polar orthorhombic hafnia structure)", "family": "metal films on oxides and halides", "design": {"metal": "Nb(110)", "substrate": "o-ZrO2(110)"}, "interface": "Nb(110) on ZrO₂(110) (polar orthorhombic hafnia structure)", "metal_structure": "bcc", "model": "A clean film on a clean face, at 0 K. It is strained to a common cell with at least six of its atoms to a layer, and never to a smaller one or a multiple of that, even where the two lattices match, so it usually meets the face at many different sites. The work of adhesion is the work to part them, or twice the metal's surface energy if that is less. The contact angle follows from it by the Young–Dupré equation.", "method": "r²SCAN+rVV10 with PAW at 450 eV, in the DFT code. The learned potential PET-MAD searched for the face's reconstruction and the film's placing, and DFT relaxed the lowest that it found, with the ceramic's lower half held and the film's outer layers rigid. There is no dipole correction. Each material's crystal and surface energy, and an insulator's band edges, were calculated once beforehand, and aren't among this design's timed runs.", "check_against_measurements": {"summary": "The work of adhesion was compared with published wetting, mostly read at second hand (Harding 1970, Ogino 1973, Li 1992, Gladkikh 2015, and others). Nearly all is of liquid drops, whose works were divided by 0.78, the median ratio of the liquids' measured tensions to the calculated surface energies. On 46 pairs, changes were 0.73 J/m² off, against 0.84 for predicting none, but changes of substrate alone were no better than predicting none, and Fe, Co and Ni on silica came out about 1 J/m² too low. So the least change is supported only for a change of metal. A single contact angle, fitted to all pairs, does better, at 0.60. Pairs that reacted in the laboratory were left out, though some are allowed here, such as Ti on MgO. The angle was not scored, and the height and the barrier are unchecked. Three pairs that were found later, on Y₂O₃ and BaTiO₃, were missed by 0.4 to 0.6 J/m², and leave those figures nearly as they are. Only 16 of the listed crystals were compared, so the rest are unchecked, as are films of Sb, Bi and compounds.", "properties": {"work of adhesion": {"bar": "missed, with an error in a change of 0.73 J/m² where at most 0.45 was allowed, and 73% of signs right where 80% were needed", "least_change_taken_as_resolved": "0.8 J/m²"}}, "failed": {"a work of adhesion's change between two substrates": "an error in a change of 0.68 J/m², against a bar of 0.45 and 0.60 for predicting no change"}}, "known_limit": "The work to part is the strained film's, while the metal's surface energy is the unstrained one. The contact angle, the cap on the work of adhesion and any interface energy therefore mix the two, and may be biased where the strain changes the film's area by over 5%, as it does in this cell. The size of that bias wasn't calculated.", "work_of_adhesion_J_per_m2": 2.13, "work_to_part_J_per_m2": 2.13, "work_to_part_before_sides_relax_J_per_m2": 3.4, "work_to_part_by_PET_MAD_J_per_m2": 1.9, "given_back_as_sides_relax_J_per_m2": {"film": 0.44, "ceramic": 0.83}, "contact_angle_degrees": 98, "metal_surface_energy_J_per_m2": 2.48, "ceramic_surface_energy_mean_of_both_faces_J_per_m2": 1.87, "first_layer_above_highest_ceramic_atom_angstrom": 1.51, "first_layer_to_nearest_ceramic_atom": {"Nb–O": {"least_angstrom": 2.0, "mean_angstrom": 2.48, "film_atoms": 9, "film_atoms_near_the_least": 7, "near_means_within_angstrom": 0.35}, "Nb–Zr": {"least_angstrom": 2.84, "mean_angstrom": 3.11, "film_atoms": 9, "film_atoms_near_the_least": 7, "near_means_within_angstrom": 0.35}}, "in_the_top_angstrom_of_a_cell_of_the_bare_face": "4 O and 2 Zr", "area_angstrom2": 74.3, "film_principal_strains": [0.0453, 0.0285], "angle_as_laid_between_film_shortest_in_plane_bond_and_face_shortest_repeat_degrees": 16.0, "k_mesh": [3, 3, 1], "electron_barrier_with_HSE06_edges_eV": 1.48, "ceramic_HSE06_gap_on_its_mesh_eV": 5.52, "barrier_range_over_the_middle_atoms_eV": 0.83, "barrier_definition": "The bulk's HSE06 conduction edge, lined up on the electrostatic potential at the slab's middle atoms, less the slab's r²SCAN+rVV10 Fermi level. The range is the span of those atoms' line-ups. That span is between single sites of a thin, relaxed slab, and isn't the mean's error. In 173 test designs the innermost atoms alone moved the mean by at most about 0.25 eV.", "bulk_HSE06_and_r2SCAN_edges_seconds_on_16_CPUs": 137, "crystals": ["ZrO₂ is indexed in Pca21, with a = 5.271 Å, b = 5.061 Å, c = 5.084 Å, as DFT relaxed it. It started from the Materials Project's entry mp-556605, which PET-MAD relaxed first."], "structure_relaxed_by_PET_MAD": {"cell_angstrom": [[-7.308, 5.084, 0.0], [-7.308, -5.084, 0.0], [0.0, 0.0, 29.517]], "elements": ["O", "O", "O", "O", "O", "O", "Zr", "Zr", "Zr", "Zr", "O", "O", "O", "O", "Zr", "Zr", "Zr", "Zr", "O", "O", "O", "O", "O", "O", "O", "O", "O", "O", "O", "O", "Zr", "Zr", "Zr", "Zr", "O", "O", "O", "O", "Zr", "Zr", "Zr", "Zr", "O", "O", "O", "O", "O", "O", "O", "O", "O", "O", "O", "O", "Zr", "Zr", "Zr", "Zr", "O", "O", "O", "O", "Zr", "Zr", "Zr", "Zr", "O", "O", "O", "O", "O", "O", "Nb", "Nb", "Nb", "Nb", "Nb", "Nb", "Nb", "Nb", "Nb", "Nb", "Nb", "Nb", "Nb", "Nb", "Nb", "Nb", "Nb", "Nb", "Nb", "Nb", "Nb", "Nb", "Nb", "Nb", "Nb", "Nb", "Nb", "Nb", "Nb", "Nb", "Nb", "Nb", "Nb", "Nb", "Nb", "Nb"], "positions_angstrom": [[-2.486, 1.207, 5.5], [-9.794, 1.207, 5.5], [-6.895, 3.432, 5.522], [-6.895, -1.652, 5.522], [-9.684, -1.245, 5.686], [-2.376, -1.245, 5.686], [-4.077, 0.016, 5.941], [-11.385, 0.016, 5.941], [-0.707, -0.075, 5.969], [-8.015, -0.075, 5.969], [-5.995, 0.846, 6.035], [-13.302, 0.846, 6.035], [-11.787, -1.805, 6.818], [-4.48, -1.805, 6.818], [-9.81, -2.55, 7.251], [-9.81, 2.534, 7.251], [-6.332, 2.565, 7.267], [-6.332, -2.519, 7.267], [-8.114, -3.813, 7.598], [-8.114, 1.271, 7.598], [-3.681, 0.742, 7.717], [-10.989, 0.742, 7.717], [-8.056, -1.252, 7.718], [-8.056, 3.832, 7.718], [-5.965, 1.264, 9.092], [-5.965, -3.821, 9.092], [-10.411, -1.83, 9.13], [-3.103, -1.83, 9.13], [-5.863, 3.813, 9.201], [-5.863, -1.271, 9.201], [-0.378, 0.022, 9.422], [-7.686, 0.022, 9.422], [-4.197, -0.018, 9.591], [-11.505, -0.018, 9.591], [-2.206, 0.711, 10.001], [-9.514, 0.711, 10.001], [-8.004, -1.809, 10.491], [-7.998, 3.26, 10.485], [-6.056, 2.542, 10.903], [-6.017, -2.544, 10.868], [-9.78, -2.563, 11.036], [-9.82, 2.535, 11.035], [-4.366, 1.262, 11.272], [-11.687, 1.249, 11.247], [-7.173, 0.782, 11.367], [-7.127, -4.342, 11.357], [-11.517, -1.302, 11.384], [-4.229, -1.286, 11.368], [-2.18, 1.304, 12.808], [-9.654, 1.261, 12.87], [-6.502, 3.32, 12.818], [-6.58, -1.753, 12.709], [-9.386, -1.271, 12.979], [-2.021, -1.241, 12.801], [-3.865, 0.033, 13.027], [-11.225, -0.093, 13.003], [-0.345, -0.002, 13.183], [-7.71, -0.014, 13.184], [-5.677, 0.734, 13.692], [-12.935, 0.711, 13.681], [-11.523, -1.573, 14.533], [-4.151, -1.772, 14.172], [-9.482, -2.573, 14.737], [-9.531, 2.639, 14.557], [-6.102, 2.468, 14.736], [-6.001, -2.533, 14.523], [-7.751, -3.791, 14.886], [-7.98, 1.25, 14.808], [-3.19, 0.657, 14.992], [-10.598, 1.028, 15.689], [-7.555, -1.232, 15.058], [-7.788, 3.77, 15.026], [-16.072, 5.871, 16.901], [-13.946, 3.996, 17.092], [-12.985, 6.838, 17.555], [-11.366, 2.543, 17.118], [-10.544, 5.346, 16.94], [-17.023, 2.938, 17.603], [-8.015, 3.601, 17.125], [-14.622, 1.246, 17.041], [-19.111, 4.673, 16.798], [-17.825, 5.304, 19.327], [-15.318, 3.555, 19.449], [-14.632, 6.396, 19.43], [-12.905, 1.845, 19.339], [-12.133, 4.619, 19.418], [-11.349, 7.493, 19.52], [-9.731, 2.981, 19.35], [-8.861, 5.749, 19.415], [-6.386, 4.179, 19.36], [-16.189, 5.814, 21.686], [-13.753, 4.12, 21.686], [-12.941, 6.944, 21.686], [-11.317, 2.425, 21.686], [-10.505, 5.249, 21.686], [-17.001, 2.99, 21.686], [-8.069, 3.555, 21.686], [-14.565, 1.295, 21.686], [-19.437, 4.684, 21.686], [-17.813, 5.249, 24.017], [-15.377, 3.554, 24.017], [-14.565, 6.379, 24.017], [-12.941, 1.86, 24.017], [-12.129, 4.684, 24.017], [-11.317, 7.509, 24.017], [-9.693, 2.99, 24.017], [-8.881, 5.814, 24.017], [-6.445, 4.12, 24.017]]}, "structure_relaxed_by_DFT": {"cell_angstrom": [[-7.308, 5.084, 0.0], [-7.308, -5.084, 0.0], [0.0, 0.0, 29.517]], "elements": ["O", "O", "O", "O", "O", "O", "Zr", "Zr", "Zr", "Zr", "O", "O", "O", "O", "Zr", "Zr", "Zr", "Zr", "O", "O", "O", "O", "O", "O", "O", "O", "O", "O", "O", "O", "Zr", "Zr", "Zr", "Zr", "O", "O", "O", "O", "Zr", "Zr", "Zr", "Zr", "O", "O", "O", "O", "O", "O", "O", "O", "O", "O", "O", "O", "Zr", "Zr", "Zr", "Zr", "O", "O", "O", "O", "Zr", "Zr", "Zr", "Zr", "O", "O", "O", "O", "O", "O", "Nb", "Nb", "Nb", "Nb", "Nb", "Nb", "Nb", "Nb", "Nb", "Nb", "Nb", "Nb", "Nb", "Nb", "Nb", "Nb", "Nb", "Nb", "Nb", "Nb", "Nb", "Nb", "Nb", "Nb", "Nb", "Nb", "Nb", "Nb", "Nb", "Nb", "Nb", "Nb", "Nb", "Nb", "Nb", "Nb"], "positions_angstrom": [[-2.486, 1.207, 5.5], [-9.794, 1.207, 5.5], [-6.895, 3.432, 5.522], [-6.895, -1.652, 5.522], [-9.684, -1.245, 5.686], [-2.376, -1.245, 5.686], [-4.077, 0.016, 5.941], [-11.385, 0.016, 5.941], [-0.707, -0.075, 5.969], [-8.015, -0.075, 5.969], [-5.995, 0.846, 6.035], [-13.302, 0.846, 6.035], [-11.787, -1.805, 6.818], [-4.48, -1.805, 6.818], [-9.81, -2.55, 7.251], [-9.81, 2.534, 7.251], [-6.332, 2.565, 7.267], [-6.332, -2.519, 7.267], [-8.114, -3.813, 7.598], [-8.114, 1.271, 7.598], [-3.681, 0.742, 7.717], [-10.989, 0.742, 7.717], [-8.056, -1.252, 7.718], [-8.056, 3.832, 7.718], [-5.965, 1.264, 9.092], [-5.965, -3.821, 9.092], [-10.411, -1.83, 9.13], [-3.103, -1.83, 9.13], [-5.863, 3.813, 9.201], [-5.863, -1.271, 9.201], [-0.378, 0.022, 9.422], [-7.686, 0.022, 9.422], [-4.197, -0.018, 9.591], [-11.505, -0.018, 9.591], [-2.206, 0.711, 10.001], [-9.514, 0.711, 10.001], [-8.006, -1.821, 10.457], [-8.001, 3.237, 10.436], [-6.068, 2.539, 10.923], [-6.024, -2.543, 10.883], [-9.78, -2.556, 11.064], [-9.82, 2.539, 11.057], [-4.364, 1.279, 11.252], [-11.684, 1.258, 11.239], [-7.154, 0.755, 11.358], [-7.112, -4.36, 11.337], [-11.505, -1.288, 11.385], [-4.233, -1.274, 11.341], [-2.17, 1.306, 12.772], [-9.628, 1.267, 12.846], [-6.526, 3.3, 12.792], [-6.592, -1.787, 12.707], [-9.361, -1.265, 12.984], [-1.995, -1.236, 12.752], [-3.87, 0.035, 13.019], [-11.198, -0.09, 13.022], [-0.349, 0.008, 13.194], [-7.682, -0.028, 13.213], [-5.662, 0.726, 13.711], [-12.931, 0.658, 13.694], [-11.51, -1.623, 14.463], [-4.151, -1.798, 14.018], [-9.483, -2.601, 14.745], [-9.543, 2.668, 14.529], [-6.092, 2.49, 14.742], [-5.959, -2.563, 14.535], [-7.744, -3.766, 14.847], [-8.003, 1.261, 14.801], [-3.111, 0.565, 14.953], [-10.627, 1.072, 15.599], [-7.491, -1.22, 15.061], [-7.8, 3.797, 14.991], [-16.053, 5.882, 16.855], [-13.869, 4.011, 17.076], [-12.976, 6.873, 17.457], [-11.329, 2.518, 17.133], [-10.556, 5.289, 16.918], [-17.037, 2.941, 17.532], [-8.013, 3.624, 17.108], [-14.616, 1.266, 17.057], [-19.124, 4.746, 16.808], [-17.801, 5.303, 19.265], [-15.3, 3.548, 19.358], [-14.581, 6.392, 19.333], [-12.914, 1.855, 19.278], [-12.127, 4.632, 19.366], [-11.352, 7.494, 19.422], [-9.682, 2.998, 19.299], [-8.85, 5.771, 19.331], [-6.373, 4.19, 19.295], [-16.166, 5.821, 21.55], [-13.73, 4.126, 21.55], [-12.918, 6.951, 21.55], [-11.294, 2.431, 21.55], [-10.482, 5.256, 21.55], [-16.978, 2.996, 21.55], [-8.047, 3.561, 21.55], [-14.542, 1.302, 21.55], [-19.414, 4.691, 21.55], [-17.79, 5.256, 23.88], [-15.354, 3.561, 23.88], [-14.542, 6.386, 23.88], [-12.918, 1.866, 23.88], [-12.106, 4.691, 23.88], [-11.294, 7.516, 23.88], [-9.67, 2.996, 23.88], [-8.859, 5.821, 23.88], [-6.423, 4.126, 23.88]]}, "notes_on_the_results": {"warnings": ["The ceramic's top, from which the height is taken, is at its highest O, and 0.64 Å above the bare face's. Of the atoms in its outer 1 Å, 2 of 8 O have risen by 0.10 to 0.66 Å, 2 of 4 Zr have risen by 0.22 to 0.26 Å and 1 of 8 O has sunk by 0.41 Å. The rest have kept their heights within 0.1 Å."]}, "run_times": ["search of a film's placings with PET-MAD (108 atoms): 89 s on 16 vCPUs (Intel Xeon).", "r²SCAN+rVV10 relaxation of a slab, 5 runs (36 to 108 atoms): 56 to 406 s each on 16 vCPUs (AMD EPYC).", "r²SCAN+rVV10 levels of a slab (108 atoms): 67 s on 16 vCPUs (AMD EPYC)."]}